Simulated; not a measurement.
{"material": "amorphous Si₆₃Al₁₆B₁₄Zr₇ oxide", "nominal_atomic_percent": {"Al": 5.61, "B": 4.91, "O": 64.91, "Si": 22.11, "Zr": 2.46}, "how_its_cells_were_made": "The learned potential PET-MAD-S 1.6 cooled 6 melts of about 99 atoms (starting temperature 4000 to 4500 K) at 110 to 120 K/ps, with its pressure corrected to DFT's, to 45% of their starting temperature, and then to 300 K in a few ps. VASP, in r²SCAN+rVV10 without spin, then relaxed each glass's atoms and volume at 0 K. Springs kept the hot anions from pairing. So fast a quench leaves more disorder than a real glass has, and the composition may really crystallise or unmix.", "caution": "Some of these results are doubtful; see the notes after them.", "cell": "Number 2 of 6. One cell's values scatter about the glass's.", "atoms_in_the_cell": {"Al": 6, "B": 4, "O": 63, "Si": 22, "Zr": 2}, "structure": {"method": "A learned potential's quench, last relaxed in r²SCAN+rVV10 by our DFT code.", "cubic_cell_side_angstrom": 11.358, "positions_angstrom": {"Al": [[8.56, 6.99, 2.03], [9.39, 1.21, 0.51], [6.15, 0.08, 3.29], [4.9, 2.88, 7.1], [4.63, 8.37, 9.7], [4.54, 5.31, 10.42]], "B": [[9.88, 8.67, 10.26], [0.2, 2.7, 1.78], [2.13, 8.04, 10.21], [6.92, 1.48, 0.95]], "O": [[7.09, 7.11, 9.73], [4.58, 7.15, 6.63], [10.33, 3.35, 5.18], [2.15, 8.15, 0.21], [1.11, 0.13, 11.33], [3.23, 4.09, 10.15], [10.38, 2.34, 1.35], [9.98, 10.09, 3.73], [3.49, 5.9, 0.4], [3.68, 9.63, 6.6], [4.76, 8.11, 0.07], [0.81, 7.67, 3.23], [1.32, 2.74, 0.8], [8.09, 8.65, 7.81], [4.37, 6.58, 9.14], [7.95, 8.59, 5.27], [10.1, 7.33, 10.16], [0.58, 3.02, 3.02], [8.92, 11.33, 1.62], [3.98, 2.37, 5.73], [5.98, 9.33, 9.23], [2.16, 9.87, 3.04], [11.07, 5.85, 8.21], [5.42, 8.66, 4.67], [0.98, 5.56, 1.74], [4.54, 10.92, 3.42], [2.89, 8.85, 9.39], [11.03, 9.47, 10.35], [7.27, 9.95, 3.18], [2.84, 7.99, 4.87], [11.17, 4.9, 10.59], [2.36, 0.73, 4.4], [10.95, 2.03, 7.43], [1.98, 0.92, 6.9], [7.17, 10.83, 6.56], [2.74, 0.79, 1.9], [6.83, 1.05, 4.51], [4.75, 4.6, 7.41], [0.53, 5.29, 4.3], [9.08, 8.65, 1.7], [8.69, 1.58, 6.29], [7.79, 1.97, 0.18], [1.51, 3.06, 5.43], [7.18, 7.27, 3.11], [3.4, 7.63, 2.44], [8.06, 6.1, 0.64], [9.71, 10.15, 6.37], [1.57, 2.42, 9.11], [8.74, 5.14, 9.62], [6.37, 2.05, 6.98], [6.1, 0.98, 1.75], [3.29, 1.58, 10.88], [10.85, 0.81, 5.07], [0.99, 8.11, 7.53], [2.39, 5.84, 7.5], [0.7, 11.25, 8.72], [10.1, 0.66, 10.38], [1.55, 6.85, 9.76], [0.76, 9.98, 5.53], [9.95, 6.23, 2.74], [8.64, 9.23, 10.21], [6.17, 4.86, 10.6], [4.18, 2.15, 8.5]], "Si": [[4.19, 8.38, 5.67], [1.13, 6.64, 8.14], [3.0, 11.23, 3.21], [8.2, 9.59, 6.52], [2.11, 1.26, 0.54], [10.21, 5.8, 9.63], [7.18, 1.06, 6.07], [0.38, 3.71, 4.48], [7.43, 8.62, 9.27], [3.52, 7.5, 0.86], [6.91, 8.49, 4.06], [0.14, 6.21, 3.0], [11.33, 11.05, 10.25], [3.15, 2.55, 9.59], [8.91, 10.0, 2.49], [10.66, 10.56, 5.11], [0.91, 1.42, 8.04], [2.53, 1.81, 5.56], [10.17, 1.96, 5.98], [2.27, 8.31, 3.4], [7.51, 5.76, 10.55], [4.03, 5.98, 7.59]], "Zr": [[1.54, 4.89, 0.05], [1.81, 9.85, 7.16]]}}, "density": {"method": "The volume that VASP's r²SCAN+rVV10 gave after the learned potential's quench.", "known_error": "It was 4% from the measured density (root mean square) in 45 oxide glasses and dense films.", "g_per_cm3": 2.28}, "thermal_conductivity": {"method": "Calculated by the harmonic theory of Allen and Feldman, in r²SCAN+rVV10 without spin, by our plane-wave PAW DFT code. That relaxed the cell's atoms again at its volume, to 0.003 eV/Å, and found its force constants by perturbation theory, at 500 eV and Γ. They were interpolated to 4×4×4 wavevectors, with the long-ranged forces of the Born charges. A mode's diffusivity sums its couplings to the others by the heat flux, and we gave that sum's delta function a Gaussian's standard deviation of 1.5 meV, which is four spacings of the lower half of the modes. The modes have Bose–Einstein statistics, and the structure is frozen at every temperature. Anharmonicity, the long free paths of sound waves, any electrons' heat and a film's interfaces are left out.", "known_error": "It usually reads low, and it failed its check on films. For about 55 bulk oxide glasses at room temperature, it gave a median 0.8 of the measured value, and 0.65 to 1.1 for eight in ten. About a quarter of those were measured as diffusivities, which we multiplied by our own heat capacities. For 19 oxide and nitride films the median was 0.8 too, but that range was 0.5 to 1.6, and it predicted the changes between one laboratory's films no better than assuming none. In–Zn and In–Ga–Zn oxides read 0.45 to 0.75, and no oxide of Hf or Zr could be checked. Other temperatures are nearly unchecked, and the cold values can be much lower still, as Si₃N₄'s was at 100 K.", "at_300_k_w_per_m_k": 0.701, "along_x_y_and_z_at_300_k_w_per_m_k": [0.775, 0.567, 0.759], "by_temperature_w_per_m_k": {"100 K": 0.352, "150 K": 0.486, "200 K": 0.579, "250 K": 0.648, "300 K": 0.701, "400 K": 0.773, "500 K": 0.819, "600 K": 0.849}}, "dielectric_response": {"method": "Perturbation theory in r²SCAN+rVV10 by our DFT code, on a shifted 2×2×2 mesh, with the ions' part from the harmonic modes at Γ. One soft mode can dominate that part in a cell.", "known_error": "These weren't themselves checked against measurements. In 356 oxide cells both constants were a median 2% above those of a method in VASP, whose static constant erred by about 25% against measured oxides. That one was 1.6 to 1.8 times too high for five of nine films with much La or Zr, and only 0.4 to 0.6 of the four highest measured constants, those of Nb₂O₅, SrTa₂O₆, LaLuO₃ and a bismuth borate.", "electronic_dielectric_constant": 2.21, "static_dielectric_constant": 4.41, "mean_born_charges_e": {"Al": 2.67, "B": 2.0, "O": -1.62, "Si": 3.17, "Zr": 4.11}}, "notes_on_the_results": {"caution": ["In this cell, as last relaxed in r²SCAN+rVV10 by our DFT code, boron has only two neighbours within 2 Å at 1 of 4 sites. The learned potential's fast quench often leaves such atoms, which a real glass needn't have. In r²SCAN+rVV10, cells with them typically have a harmonic mode at 1,800 to 2,100 cm⁻¹, which cells without them lack."]}, "run_times": ["r²SCAN+rVV10 relaxation, perturbation theory with a field and Allen–Feldman sums in our DFT code (97 atoms): 403 s on 16 vCPUs (AMD EPYC)."]}